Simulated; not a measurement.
{"formula": "CoS2", "space_group": "Pnma", "property": "refractive index and optical absorption", "method": {"name": "r²SCAN by independent particles, moved to HSE06's gap, without excitons, local fields, phonons or spin–orbit coupling", "program": "dft"}, "notes": ["The onsets share the error of HSE06's gap. In our tests on eight compounds of Cr, Fe, Co or Ni without moments, HSE06's gap was always wider than the measured one, by 0.5 to 2.3 eV, about as much as it lay above plain r²SCAN's.", "Coordinates of k are in the reciprocal axes of the conventional cell."], "caution": "Some of these results are doubtful; see the notes after them.", "values": {"refractive_index_at_long_wavelengths": 4.13, "electronic_permittivity": 17.1, "refractive_index_at_589_nm": 4.63, "refractive_index_at_589_nm_by_polarisation": {"along a": 4.99, "along b": 4.7, "along c": 4.18}, "birefringence_at_long_wavelengths": 0.388, "birefringence_at_589_nm": 0.801, "abbe_number": null, "onset_of_direct_absorption_at_1_per_μm_eV": 1.22, "onset_above_band_gap_eV": 0.38, "onset_of_direct_absorption_at_10_per_μm_eV": 1.54, "direct_absorption_at_589_nm_per_μm": 32, "efficiency_of_an_ideal_solar_cell_0.5_μm_thick_by_direct_absorption_percent": 19.7}, "measured": ["Measured on CoS2 (pyrite type, Pa-3): refractive index 2.5 (at 496 nm)."], "structure": {"cell": {"a": 19.136, "b": 3.349, "c": 5.447}, "sites": [["Co", "4c", 0.0759, 0.25, 0.0709], ["Co", "4c", 0.3039, 0.25, 0.0444], ["S", "4c", 0.1236, 0.25, 0.4418], ["S", "4c", 0.2649, 0.25, 0.6661], ["S", "4c", 0.3576, 0.25, 0.4267], ["S", "4c", 0.4924, 0.25, 0.717]], "relaxed_in": "r²SCAN", "starting_structure": "a guess, made by putting other elements into another crystal's structure, and relaxing or resizing it with learned potentials"}, "ground_state": {"method": "r²SCAN", "program": "dft", "energy_above_hull_meV_per_atom": 34, "magnetic_order": "none"}, "notes_on_the_results": {"notes": ["The shift to HSE06's gap, of 0.75 eV, is probably set by d or f levels. It would then be false for the other transitions, and this spectrum far from the real one.", "Every transition is moved up by 0.75 eV, which makes the least direct gap 1.19 eV, as in HSE06. The band gap in HSE06 is 0.84 eV, and without phonons nothing is absorbed between the two.", "The transition across r²SCAN's least direct gap, at a point near k = (0.15, 0.2, 0), is weak: its Kane energy 2|p|²/m is 0.05 eV, as a mean over polarisations (0.01 along a, 0.15 along b and 0.00 along c). The first transition at that point whose mean Kane energy is 1 eV or more lies 2.72 eV higher.", "Some polarisation reaches 1 per μm at 1.19 eV, and at 1.31 eV all of them do, a spread of 0.12 eV. By axis, it is first reached at 1.31 eV along a, 1.19 eV along b and 1.25 eV along c.", "Up to 8 eV, the mean ε₂, smoothed by 0.1 eV, has a peak of 21 at 2.8 eV.", "Light of 589 nm lies above the direct gap, so the index there is the real part of a complex one, which we haven't tested and which can change fast with the wavelength. The mean index doesn't rise from 656 nm to 486, where it is 4.88 and 4.71, so it has no Abbe number.", "Sunlight (AM1.5G) offers 52.4 mA/cm² above the band gap of 0.84 eV, of which a film 500 nm thick on a mirror, with no reflection at its front, absorbs 38.9 by direct transitions. With only the radiative loss of a perfect absorber with that gap, a film's efficiency would be 19.7%. With so indirect a gap a real film also absorbs with a phonon's help, as silicon does, and could be far more efficient. That is as uncertain as the absorption near the edge.", "The shift exceeds the gap that it corrects, so the strength of the absorption near the edge is uncertain.", "If this gap lies between the filled and the empty d levels of Co, HSE06 may overstate it, since in pyrite it sets such levels over 1 eV farther apart than GW does (Zhang and Jiang, 2021, Front. Chem. 9, 747972). The onsets would then be too high, and the index too low.", "The remaining notes are on the crystal's structure and ground state.", "The crystal lies 34 meV per atom above another structure of this formula, a measured one (COD 9007682) in space group Pa-3.", "In r²SCAN, a gap as narrow as this crystal's is often half the real one, or less."], "on_the_method": {"known_error": "In our test on pyrite, in which so large a shift was set by d levels, this method put the edge of absorption over 1 eV too high."}}, "run_times": {"this_property": ["HSE06 single point with band energies (24 atoms, 80 k-points, bands at 10 k-points): 51 s on 32 vCPUs (Intel Xeon).", "HSE06 single point (24 atoms, 80 k-points): 40 s on 32 vCPUs (Intel Xeon).", "r²SCAN single point with independent-particle optics (24 atoms, 96 k-points, 24-point k-mesh for the optics, 230 bands, k·p interpolation between the k-points): 2.6 min on 4 vCPUs (Intel Xeon).", "r²SCAN single point with independent-particle optics (24 atoms, 96 k-points, 1 k-point for the optics, 68 empty bands): 97 s on 4 vCPUs (Intel Xeon).", "Together these used 66 vCPU-minutes."]}}